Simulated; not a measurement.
{"formula": "Y2Ru3Ir", "space_group": "P6_3/mmc", "property": "electric field gradients and quadrupole couplings", "method": {"name": "r²SCAN", "program": "dft", "known_error": "These runs use's own PAW data, which differ from the ground state's."}, "notes": ["The gradients are for atoms at rest. Vzz is the tensor's principal value of largest size. A coupling is the size of eQVzz/h, for the isotope's tabulated quadrupole moment Q (Stone, IAEA, INDC(NDS)-0833, 2021).", "Spin–orbit coupling is left out, which can move the gradients at and beside Ir. In our tests it moved some heavy elements' by next to nothing, and Bi's in Bi₂Se₃ by over half."], "caution": "Some of these results are doubtful; see the notes after them.", "values": {"sites": {"Y": {"Vzz_1e21_V_per_m2": -0.34, "asymmetry": 0.0}, "Ru": {"Vzz_1e21_V_per_m2": -0.83, "asymmetry": 0.98, "isotope": "101Ru", "quadrupole_coupling_size_MHz": 9.25, "highest_NQR_line_MHz": 2.45}, "Ir": {"Vzz_1e21_V_per_m2": -15.3, "asymmetry": 0.0, "Vzz_axis": "along c", "isotope": "191Ir", "quadrupole_coupling_size_MHz": 303, "highest_NQR_line_MHz": 151}}}, "structure": {"cell": {"a": 5.216, "c": 8.989}, "sites": [["Y", "4f", "1/3", "2/3", 0.0697], ["Ru", "6h", 0.829, 0.658, 0.25], ["Ir", "2a", 0, 0, 0]], "relaxed_in": "r²SCAN", "starting_structure": "a guess, made by putting other elements into another crystal's structure, and relaxing or resizing it with learned potentials"}, "ground_state": {"method": "r²SCAN", "program": "dft", "energy_above_hull_meV_per_atom": 0, "magnetic_order": "none"}, "notes_on_the_results": {"notes": ["By Löwdin's projections in the DFT code, Ir's d orbitals hold 7.95 electrons, and dxy + dx²−y² − (dxz + dyz)/2 − dz² is +0.20, with z along the axis of Vzz. These counts move charge from anions to cations, so they compare only between sites with like neighbours, and to about 0.03 electron. A positive imbalance makes Vzz more positive, but uneven p orbitals, which aren't counted, often outweigh it.", "The gradient at Ir is less sure than the known error says.", "At Y and Ru, a coarser mesh of k-points may change the gradient by up to a quarter, or by 0.04 × 10²¹ V/m² where it is small.", "Where the asymmetry is near 1, Vzz's sign and axis say little.", "The remaining notes are on the crystal's structure and ground state.", "Learned potentials relaxed some other structures of this formula and put them higher, and DFT didn't calculate them, so one may still be lower."]}, "run_times": {"this_property": ["r²SCAN single point with electric field gradients (12 atoms, 1,008 k-points): 85 s on 4 vCPUs (Intel Xeon).", "r²SCAN single point with electric field gradients on a coarser k-mesh as a check (12 atoms, 600 k-points): 40 s on 4 vCPUs (Intel Xeon).", "r²SCAN single point (12 atoms, 600 k-points): 41 s on 4 vCPUs (Intel Xeon).", "Together these used 11 vCPU-minutes."]}}